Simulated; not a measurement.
{"formula": "Ba5P2O2", "space_group": "Ima2", "property": "band gap", "method": {"name": "HSE06, without phonons or spin–orbit coupling, but for the values that name the coupling", "program": "dft", "known_error": "In our tests on 150 semiconductors to which it gave 1 to 4 eV, HSE06 missed the measured gap by 0.3 eV on average, and was up to about 1 eV too narrow in ionic ones."}, "notes": ["HSE06's band edges were sought on its k-mesh, at points where the ground state's bands lie at or near their edges, and where its own levels pointed to a narrower gap. So a place that symmetry doesn't fix is usually taken from those bands, and is only rough.", "Coordinates of k are in the reciprocal axes of the conventional cell."], "values": {"band_gap_eV": 1.87, "gap_type": "indirect", "valence_top_at": "near k = (0, 0.17, 0.17)", "conduction_bottom_at": "Γ", "least_direct_gap_eV": 1.94, "least_direct_gap_at": "Γ", "band_gap_with_spin_orbit_eV": 1.86}, "structure": {"cell": {"a": 20.496, "b": 7.504, "c": 7.192}, "sites": [["Ba", "4b", 0.25, 0.1206, 0], ["Ba", "8c", 0.0138, 0.2443, 0.1445], ["Ba", "8c", 0.1409, 0.5624, 0.9267], ["P", "8c", 0.1085, 0.5199, 0.3866], ["O", "4a", 0, 0, 0.4008], ["O", "4b", 0.25, 0.0676, 0.3553]], "relaxed_in": "r²SCAN+rVV10", "starting_structure": "a calculated one from the Alexandria database"}, "ground_state": {"method": "r²SCAN+rVV10", "program": "dft", "energy_above_hull_meV_per_atom": 20, "band_gap_eV": 1.41, "magnetic_order": "none"}, "notes_on_the_results": {"notes": ["At their nearest, the two edges' k-points lie 0.20 Å⁻¹ apart.", "The gap with spin–orbit coupling is HSE06's, less the 0.01 eV that the coupling takes from the gap in r²SCAN on this structure."]}, "run_times": {"this_property": ["HSE06 single point with band energies (18 atoms, 32 k-points, bands at 4 k-points): 47 s on 32 vCPUs (AMD EPYC).", "r²SCAN single point, 2 runs (18 atoms): 23 s (24 k-points) and 48 s (72 k-points) on 4 vCPUs (AMD EPYC).", "r²SCAN single point with band energies, 3 runs (18 atoms, 24 k-points): from 12 s (bands at 27 k-points) to 18 s (bands at 46 k-points) on 16 vCPUs (AMD EPYC), summing to 43 s.", "r²SCAN+SOC single point with band energies (18 atoms, 24 k-points, with a search for the band edges over many further k-points): 89 s on 16 vCPUs (AMD EPYC).", "Together these used 65 vCPU-minutes.", "Of these, the runs added for a study of the band edges with spin–orbit coupling (methods run: r²SCAN, r²SCAN+SOC) used 40 vCPU-minutes.", "A calculation may also rest on runs that weren't added for it."]}}